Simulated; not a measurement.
{"formula": "YCuSe2", "space_group": "P2/m", "property": "point defect", "of": {"defect": "F on Se's site", "site": ["Se", "2n", 0.2557, 0.5, 0.1711]}, "method": {"name": "HSE06 supercell at one k-point, with the atoms held where r²SCAN left them after a search in PBEsol, and corrected for its size", "program": "VASP 6.6.1, with our DFT code for the band gap and the permittivities, and pydefect 0.10.1 for the correction"}, "notes": ["Charges from +1 to −1 were calculated, in a supercell of 48 atoms whose images lie 9.5 Å apart. There, at one mean-value k-point, away from Γ, VASP relaxed twelve defect structures with PBEsol, and then, with r²SCAN, the best at each charge that the defect held. A relaxation stops, often at its first step in the second functional, once it is predicted to gain under 4 meV more in the first or 8 meV in the second, and that gain is counted. One that runs out of steps may have up to 50 meV left. The size correction (after Kumagai and Oba) uses a static permittivity of 11.6 to 17.1 by axis. Of two sites it is on the one that is lowest at a charge of +1, by 0.04 eV in PBEsol. Its other charges were started only there, and on another site its levels may differ.", "Only the nearest neighbours are listed, so longer bonds may be left out.", "A shallow level's depth isn't the hybrid's own, since the model takes its mass and permittivity from the study in r²SCAN.", "The remaining notes are on the crystal's structure and ground state.", "r²SCAN puts Cu's and Ag's filled d levels too high, so such a compound's gap is typically 0.6 to 1.1 eV too narrow, and can close."], "caution": "Some of these results are doubtful; see the notes after them.", "values": {"host_band_gap_eV": 1.61, "stable_charges": [1, 0], "transition_levels": [{"charges": "+1/0", "above_valence_band_eV": 1.58, "below_conduction_band_eV": 0.02, "kind": "shallow donor"}]}, "structure": {"cell": {"a": 6.448, "b": 4.07, "c": 7.048, "beta": 91.22}, "sites": [["Y", "1a", 0, 0, 0], ["Y", "1f", 0, 0.5, 0.5], ["Cu", "2m", 0.3663, 0, 0.3397], ["Se", "2m", 0.2532, 0, 0.6718], ["Se", "2n", 0.2557, 0.5, 0.1711]], "relaxed_in": "r²SCAN", "starting_structure": "a calculated one from the Alexandria database"}, "ground_state": {"method": "r²SCAN", "program": "our DFT code", "energy_above_hull_meV_per_atom": 7, "magnetic_order": "none"}, "notes_on_the_results": {"notes": ["VASP then ran HSE06 on three of the defect's structures and on the perfect cell, with the atoms held. Those are the states that were stable in r²SCAN or might become so, and the hybrid hasn't tested any other charge. The valence-band top is the perfect cell's highest level, moved by r²SCAN's step from its k-point to the true top, and the gap of 1.6 eV is HSE06's by our DFT code.", "As the Fermi level rises through the gap, the defect's charge goes from +1 to 0. (+1/0) is shallow: no deeper state of its electron was found, and a hydrogen-like model with a calculated band mass of 0.39 free-electron masses binds it by roughly 0.024 eV. No negative state was found to be stable in the gap (though the crossing (+1/−1) lies only 0.17 eV inside the conduction band).", "Counting from the valence-band top, the study from r²SCAN's energies, in the same gap, has (+1/0) shallow, about 0.024 eV from the conduction-band bottom by a hydrogen-like model.", "At a charge of +1, it has 3 Y at 2.38 to 2.41 Å, where Se had 2 Cu at 2.45 Å and 3 Y at 2.87 Å (of which 2 Cu are now 3.76 to 3.82 Å away), and lies 1.0 Å off the site, and 2 Cu atoms have moved 0.9 Å away from the defect's site.", "In HSE06 some of the charge is in a band at a charge of 0, so that state is left out.", "These further numbers aren't settled. A state at a charge of 0 isn't counted, since some of the charge is in a band. If it is counted, then by HSE06's own states, at +1, 0 and −1, (+1/0) lies 0.22 eV inside the conduction band. The energy of so spread an electron depends on the cell. At its one k-point, the perfect crystal's lowest empty level lies 0.48 eV above the conduction-band bottom, and the electron gains up to 0.12 eV by exchange with itself.", "Another form of this crystal is 4 meV per atom lower, so this one may be unstable to a distortion that this supercell can't hold."], "on_the_method": {"known_error": "Twenty donors' levels were 0.13 eV from measured ones on average, but the eight deeper than 0.1 eV were 0.3 off and the worst 1.2."}}, "run_times": {"this_property": ["Our DFT code, r²SCAN single point (8 atoms, 48 k-points): 9 s on 4 vCPUs (Intel Xeon).", "Our DFT code, HSE06 single point with band energies (8 atoms, 105 k-points, bands at 3 k-points): 3.4 min on 16 vCPUs (Intel Xeon).", "Our DFT code, r²SCAN single point with band energies (8 atoms, 96 k-points, bands at 4 k-points): 24 s on 4 vCPUs (Intel Xeon).", "Our DFT code, r²SCAN DFPT Γ-point phonons, permittivity and Born charges with their ground state (8 atoms, 128 k-points, 432-point k-mesh for the density and further k-points of its own for the field's response): 4.1 min on 16 vCPUs (Intel Xeon).", "pydefect, finite-size charge corrections, 13 runs: 2 to 3 s each on 4 vCPUs (AMD EPYC), summing to 35 s.", "Its runs, timed or not, include those on the perfect crystal, and the semilocal search for the defect's structures."]}}